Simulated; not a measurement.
{"formula": "NdCoB5O10", "space_group": "P2_1/c", "property": "orbital make-up of the electronic states", "method": {"name": "r²SCAN+U (U = 2.3 eV on Co), with Löwdin's projections of the states", "program": "our DFT code", "known_error": "In our tests on eleven compounds of Cr to Ni, VASP's U, which acts on other orbitals than our DFT code's, gave the d states 1 to 9 points more of the valence edge, in one made the lowest empty state another band's, and moved the d states' centre up by up to 0.4 eV and the anion's p down by up to 0.6 in the five where those were compared, while another choice of orbitals often changes a share by 10 to 60% of itself."}, "notes": ["Our DFT code projects the states on free atoms' orbitals, made orthogonal by Löwdin's method, and our own script averages over energy, so counts and shares are approximate.", "A shell's centre is the mean energy of the middle 80% of its filled states, over all its element's atoms, and its marks are the means around their 10% and 90% points. Its count includes its share of the bonds, so a formally empty shell has one too.", "What a shell has below the lowest energy that is counted, as in the 2s bands of N, O and F, is left out, so its count can be short.", "Energies are from the valence-band top, and states are counted down to −12 eV. A shell may have gaps between its marks, so its centre is a mean and needn't be a level. Weight in a distant band can pull a mark far out, and the centre too.", "The U lowers the filled states of the shell that it acts on and raises the empty ones, so these figures depend on its size.", "The shares of the highest filled and the lowest empty state are means over any states that are degenerate with them. Those within 0.3 eV can differ, since a flatter band nearby can outweigh that state.", "The rest of the states lies in shells that aren't named, such as most elements' outer s, or in no orbital, as between the atoms. Most metals' empty p shells aren't projected on, so their neighbours' counts and shares take in part of that weight.", "The d shell of Nd is wide enough to take in part of the neighbours' states, so its weight in the filled states can be too high.", "The remaining notes are on the crystal's structure and ground state.", "Nd is calculated as trivalent, with its 4f electrons held in the core, so their moment and levels are left out. Its PAW file is pslibrary's, regenerated with an added f projector that was set by agreement with VASP.", "In our tests on oxides, the gap in r²SCAN with a U missed measured ones by 0.5 eV on average, and was about as often too wide as too narrow.", "r²SCAN+U can choose the wrong magnetic order, or give one to a crystal that really has none."], "caution": "The crystal's structure or ground state is in some doubt; see the notes after the results.", "structure": {"cell": {"a": 8.695, "b": 7.618, "c": 12.52, "beta": 131.05}, "sites": [["Nd", "4e", 0.0532, 0.1865, 0.235], ["Co", "4e", 0.4741, 0.59, 0.8742], ["B", "4e", 0.0929, 0.6724, 0.6089], ["B", "4e", 0.1562, 0.5944, 0.0039], ["B", "4e", 0.2702, 0.0339, 0.052], ["B", "4e", 0.353, 0.5807, 0.2649], ["B", "4e", 0.4853, 0.185, 0.9144], ["O", "4e", 0.0293, 0.7221, 0.989], ["O", "4e", 0.0867, 0.1076, 0.9141], ["O", "4e", 0.118, 0.5418, 0.8862], ["O", "4e", 0.2125, 0.719, 0.2395], ["O", "4e", 0.2269, 0.5219, 0.6435], ["O", "4e", 0.3189, 0.5346, 0.1357], ["O", "4e", 0.3224, 0.0822, 0.8113], ["O", "4e", 0.3199, 0.6264, 0.5093], ["O", "4e", 0.4332, 0.1535, 0.4306], ["O", "4e", 0.4426, 0.1519, 0.1291]], "relaxed_in": "r²SCAN+U (U = 2.3 eV on Co)", "starting_structure": "a measured one from the Crystallography Open Database"}, "values": {"filled_shells": {"Nd 5d": {"electrons_per_atom": 1.1, "centre_eV": -3.44, "lower_mark_eV": -6.5, "upper_mark_eV": -1.5}, "Co 3d": {"electrons_per_atom": 7.2, "centre_eV": -2.38, "lower_mark_eV": -5.0, "upper_mark_eV": -0.2}, "B 2p": {"electrons_per_atom": 1.1, "centre_eV": -5.78, "lower_mark_eV": -8.0, "upper_mark_eV": -2.9}, "O 2p": {"electrons_per_atom": 4.9, "centre_eV": -3.62, "lower_mark_eV": -7.7, "upper_mark_eV": -1.1}}, "shares_within_0.3_eV_of_the_valence_band_top_percent": {"Co 3d": 56, "O 2p": 41, "B 2p": 1, "the rest": 2}, "shares_within_0.3_eV_of_the_conduction_band_bottom_percent": {"Co 3d": 93, "O 2p": 3, "Nd 5d": 1, "B 2p": 1, "the rest": 2}, "shares_of_the_highest_filled_state_percent": {"Co 3d": 64, "O 2p": 33, "B 2p": 1, "the rest": 2}, "shares_of_the_lowest_empty_state_percent": {"Co 3d": 94, "O 2p": 3, "Nd 5d": 1, "B 2p": 1, "the rest": 2}, "other_spins_edge_below_the_valence_band_top_eV": 0.21, "other_spins_edge_above_the_conduction_band_bottom_eV": 1.92, "top_and_bottom_have_opposite_spins": false}, "ground_state": {"method": "r²SCAN+U", "program": "our DFT code", "energy_above_hull_meV_per_atom": 0, "magnetic_order_without_4f_moments": "ferromagnetic", "kind_of_order_is_decided_in_this_method": false}, "notes_on_the_results": {"notes": ["The remaining notes are on the crystal's structure and ground state.", "The magnetic order is undecided, since the lowest states are too close to rank with confidence.", "The electrons with a U may settle in several states, and this is the lowest that a search found in this cell."]}, "run_times": {"this_property": ["Our DFT code, r²SCAN+U single point with density of states (68 atoms, 36 k-points, 336-point k-mesh for the density of states, spin-polarised): 7.7 min on 16 vCPUs (AMD EPYC)."]}}